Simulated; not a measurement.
{"formula": "BiZrNbO6", "space_group": "P-31c", "property": "band gap under pressure", "method": {"name": "r²SCAN, from cells of slightly less and more volume with the shape and atoms relaxed, at 0 K", "program": "dft", "known_error": "In our tests of r²SCAN on nine mostly stiff crystals without moments, the gap's dE/d ln V was on average 1.0 eV from the measured one and its dE/dP 7 meV per GPa, though a soft crystal's error per GPa can be many times that."}, "notes": ["The slopes leave out spin–orbit coupling, which can change them.", "The remaining notes are on the crystal's structure and ground state.", "With spin–orbit coupling a gap in r²SCAN is usually too narrow, so it needn't be nearer the real one than the gap without."], "structure": {"cell": {"a": 5.42, "c": 9.764}, "sites": [["Bi", "2b", 0, 0, 0], ["Zr", "2c", "1/3", "2/3", 0.25], ["Nb", "2d", "2/3", "1/3", 0.25], ["O", "12i", 0.0141, 0.3699, 0.6389]], "relaxed_in": "r²SCAN", "starting_structure": "a calculated one from the Alexandria database"}, "values": {"gap_slope_with_pressure_meV_per_GPa": -30.2, "gap_slope_with_log_volume_eV": 4.07, "least_direct_gap_slope_with_log_volume_eV": 3.17, "hydrostatic_bulk_modulus_GPa": 135}, "ground_state": {"method": "r²SCAN", "program": "dft", "energy_above_hull_meV_per_atom": 77, "band_gap_eV": 2.29, "band_gap_with_spin_orbit_eV": 2.0, "magnetic_order": "none"}, "notes_on_the_results": {"notes": ["With 2% less and more volume (steps of 0.02 in ln V), and the shape and atoms relaxed, the pressure changes by +2.80 and −2.59 GPa, which is a bulk modulus of 135 GPa. Each 1% of volume changes a by 0.16% and c by 0.68%.", "The r²SCAN gap changes by −83 meV when squeezed and by +80 meV when stretched, so dE/d ln V is 4.07 eV and dE/dP is −30.2 meV per GPa.", "The least direct gap changes by −65 meV when squeezed and by +61 meV when stretched, so its dE/d ln V is 3.17 eV and its dE/dP is −23.5 meV per GPa.", "The remaining notes are on the crystal's structure and ground state.", "Without spin–orbit coupling, a wide gap in r²SCAN of an oxide of Bi is typically within about 10% of the measured edge of absorption."]}, "run_times": {"this_property": ["r²SCAN relaxation in a fixed cell, 5 runs (18 atoms, 196 k-points): from 8 s (2 steps) to 15 s (4 steps) on 16 vCPUs, summing to 57 s.", "r²SCAN single point with band energies, 3 runs (18 atoms, 48 k-points, bands at 31 k-points): 13 to 15 s each on 4 vCPUs (AMD EPYC), summing to 43 s.", "Together these used 18 vCPU-minutes."]}}